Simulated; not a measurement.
{"formula": "Sr4Pd5ZnP6", "space_group": "Immm", "property": "plasma frequency and Fermi velocity", "method": {"name": "r²SCAN", "program": "The DFT code and BoltzTraP2 26.3.1", "known_error": "In our tests on 28 metals, its plasma frequencies missed the measured ones by 13% in the median and were mostly too high, most of all in the magnets Fe and FeSn, at 1.7 and 2.6 times the measured."}, "notes": ["BoltzTraP2 interpolated the bands from 972 irreducible k-points. The sums over the Fermi surface are at 300 K, without spin–orbit coupling. The plasma frequency is Drude's, unscreened. All electrons are taken to have one mean free path λ, which isn't calculated. Correlations that make electrons heavier are left out."], "structure": {"cell": {"a": 4.163, "b": 4.197, "c": 35.139}, "sites": [["Sr", "4i", 0, 0, 0.3215], ["Sr", "4j", 0.5, 0, 0.424], ["Pd", "2a", 0, 0, 0], ["Pd", "4j", 0.5, 0, 0.1116], ["Pd", "4j", 0.5, 0, 0.2495], ["Zn", "2c", 0.5, 0.5, 0], ["P", "4i", 0, 0, 0.1474], ["P", "4i", 0, 0, 0.2117], ["P", "4j", 0.5, 0, 0.0436]], "relaxed_in": "r²SCAN", "starting_structure": "a calculated one, made by putting other elements into a structure from the Materials Project or the Crystallography Open Database and relaxing it with the learned potential PET-OMat"}, "values": {"plasma_frequency_eV": 2.93, "rms_fermi_velocity_1e5_m_per_s": 4.89, "resistivity_times_mean_free_path_1e-16_ohm_m2": 29.7, "lowest_plasma_frequency_eV": 2.25, "highest_plasma_frequency_eV": 3.43, "resistivity_times_mean_free_path_along_best_axis_1e-16_ohm_m2": 22.3, "resistivity_times_mean_free_path_along_worst_axis_1e-16_ohm_m2": 44.8}, "ground_state": {"method": "r²SCAN", "program": "dft", "energy_above_hull_meV_per_atom": 45, "magnetic_order": "none"}, "notes_on_the_results": {"notes": ["The plasma frequency is 3.43 eV along a, 3.00 along b and 2.25 along c, with a root mean square of 2.93. On their own k-mesh, these sums have 0.26 states per eV and atom at the Fermi level.", "The resistivity times λ is 22.3 × 10⁻¹⁶ Ω m² along a, 29.6 along b and 44.8 along c, with a harmonic mean of 29.7."]}, "run_times": {"this_property": ["r²SCAN single point with band energies, 7 runs (16 atoms, 160 k-points): from 13 s (bands at 57 k-points) to 59 s (bands at 972 k-points) on 16 vCPUs (AMD EPYC), summing to 3.9 min.", "BoltzTraP2, band interpolation and Boltzmann transport, 4 runs (16 atoms, 6 bands): from 2 s (57 irreducible k-points) to 10 s (972 irreducible k-points) on 4 vCPUs (Intel Xeon), summing to 21 s.", "Together these used 64 vCPU-minutes."]}}